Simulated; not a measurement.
{"formula": "Cs6ZnCoO5", "space_group": "Cm", "property": "orbital make-up of the electronic states", "method": {"name": "r²SCAN+U+rVV10 (U = 2.3 eV on Co), with Löwdin's projections of the states", "program": "our DFT code", "known_error": "In our tests on eleven compounds of Cr to Ni, VASP's U, which acts on other orbitals than our DFT code's, gave the d states 1 to 9 points more of the valence edge, in one made the lowest empty state another band's, and moved the d states' centre up by up to 0.4 eV and the anion's p down by up to 0.6 in the five where those were compared, while another choice of orbitals often changes a share by 10 to 60% of itself."}, "notes": ["Our DFT code projects the states on free atoms' orbitals, made orthogonal by Löwdin's method, and our own script averages over energy, so counts and shares are approximate.", "A shell's centre is the mean energy of the middle 80% of its filled states, over all its element's atoms, and its marks are the means around their 10% and 90% points. Its count includes its share of the bonds, so a formally empty shell has one too.", "What a shell has below the lowest energy that is counted, as in the 2s bands of N, O and F, is left out, so its count can be short.", "In our tests against measurement (in arXiv:1505.05245 and arXiv:2007.11150), r²SCAN put the d states of Zn and Cd 1.6 to 3.2 eV too high.", "Energies are from the valence-band top, and states are counted down to −12 eV, or −17 for Cs 5p and Zn 3d. A shell may have gaps between its marks, so its centre is a mean and needn't be a level. Weight in a distant band can pull a mark far out, and the centre too.", "The U lowers the filled states of the shell that it acts on and raises the empty ones, so these figures depend on its size.", "The shares of the highest filled and the lowest empty state are means over any states that are degenerate with them. Those within 0.3 eV can differ, since a flatter band nearby can outweigh that state.", "The empty d shell of Cs isn't projected on, so the other atoms' shares take in part of that weight.", "These states are calculated without spin–orbit coupling, which would split Cs 5p.", "The remaining notes are on the crystal's structure and ground state.", "In our tests on oxides, the gap in r²SCAN with a U missed measured ones by 0.5 eV on average, and was about as often too wide as too narrow.", "r²SCAN+U+rVV10 can choose the wrong magnetic order, or give one to a crystal that really has none."], "caution": "Some of these results are doubtful; see the notes after them.", "values": {"filled_shells": {"Cs 5p": {"electrons_per_atom": 5.9, "centre_eV": -8.89, "lower_mark_eV": -9.8, "upper_mark_eV": -8.0}, "Zn 3d": {"electrons_per_atom": 9.9, "centre_eV": -5.57, "lower_mark_eV": -5.8, "upper_mark_eV": -3.9}, "Co 3d": {"electrons_per_atom": 7.2, "centre_eV": -2.93, "lower_mark_eV": -5.1, "upper_mark_eV": -0.3}, "O 2p": {"electrons_per_atom": 5.3, "centre_eV": -1.85, "lower_mark_eV": -4.4, "upper_mark_eV": -0.6}}, "shares_within_0.3_eV_of_the_valence_band_top_percent": {"O 2p": 59, "Co 3d": 33, "Zn 3d": 2, "the rest": 6}, "shares_within_0.3_eV_of_the_conduction_band_bottom_percent": {"O 2p": 7, "Co 3d": 3, "Zn 3d": 1, "the rest": 89}, "shares_of_the_highest_filled_state_percent": {"Co 3d": 52, "O 2p": 43, "Zn 3d": 1, "the rest": 4}, "shares_of_the_lowest_empty_state_percent": {"O 2p": 5, "Co 3d": 2, "Zn 3d": 1, "the rest": 92}, "other_spins_edge_below_the_valence_band_top_eV": 0.2, "other_spins_edge_above_the_conduction_band_bottom_eV": 0.15, "top_and_bottom_have_opposite_spins": true}, "structure": {"cell": {"a": 7.383, "b": 12.22, "c": 7.201, "beta": 95.94}, "sites": [["Cs", "2a", 0, 0, 0], ["Cs", "2a", 0.2881, 0, 0.6196], ["Cs", "4b", 0.1429, 0.2609, 0.3209], ["Cs", "4b", 0.1392, 0.2897, 0.8155], ["Zn", "2a", 0.8292, 0, 0.5087], ["Co", "2a", 0.4331, 0, 0.1362], ["O", "2a", 0.5965, 0, 0.366], ["O", "4b", 0.3472, 0.1315, 0.0449], ["O", "4b", 0.4407, 0.3677, 0.5911]], "relaxed_in": "r²SCAN+U+rVV10 (U = 2.3 eV on Co)", "starting_structure": "a calculated one from the Open Quantum Materials Database"}, "ground_state": {"method": "r²SCAN+U+rVV10", "program": "our DFT code", "energy_above_hull_meV_per_atom": 8, "magnetic_order": "ferromagnetic", "kind_of_order_is_decided_in_this_method": false}, "notes_on_the_results": {"notes": ["The highest energy at which Cs 5p holds most of the states is −7.61 eV, and the next band begins 1.55 eV above that.", "The rest of the states lies in shells that aren't named, such as most elements' outer s, or in no orbital, as between the atoms. At the conduction-band bottom it is so large that the named shells are a poor description. Most metals' empty p shells aren't projected on, so their neighbours' counts and shares take in part of that weight.", "The remaining notes are on the crystal's structure and ground state.", "The magnetic order is undecided, since the lowest states are too close to rank with confidence. The spins lie 7.1 Å or more apart and hardly couple, so they would be paramagnetic at all but the lowest temperatures.", "The gap depends on the order: in r²SCAN+U+rVV10 and on the same k-points, another state, with opposed spins and no net moment, has a gap that is 0.08 eV wider.", "The electrons with a U may settle in several states, and this is the lowest that a search found in this cell."]}, "run_times": {"this_property": ["Our DFT code, r²SCAN+U+rVV10 single point with density of states (13 atoms, 4×4×4 k-mesh, 648-point k-mesh for the density of states, spin-polarised): 3.3 min on 16 vCPUs (Intel Xeon)."]}}